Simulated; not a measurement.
{"step": "SiF4* → SiF3* + F*", "covered_by": "Cl*, 6 in the cell, or 3.9 a nm²", "face": "TaSi₂(10-12)", "about": "Part of a network of reactions for the thermal atomic layer deposition of TaSi2 on itself. The slab was cut from the crystal at rev-vdW-DF2's lattice (a = 4.800, c = 6.586 Å), and is 7.6 Å thick, with its lowest 52% of atoms held and Si outermost. In rev-vdW-DF2 it had the lowest surface energy of 24 endings of 6 low-index faces that aren't polar, each in its smallest cell, at chemical potentials midway between those of the film's equilibria with its two neighbouring solids. In rev-vdW-DF2's tests of this slab with Cl, CO and an adatom, a finer k-mesh than the energies' moved an energy of adsorption by up to 0.009 eV (0.6%), a wider cell (where the site was the same) by 0.01 eV (0.7%), and more held layers by 0.06 eV (3.8%), where the percentages are of those energies' mean size.", "method": "Plane-wave PAW DFT in our DFT code. rev-vdW-DF2 made the structures and vibrations, from starts that learned potentials proposed, and r²SCAN+rVV10, optB88-vdW and RPBE are single points on those structures. optB88-vdW is close kin to rev-vdW-DF2, so their agreement shows little. RPBE has no dispersion, so it binds large fragments too weakly, to the slab and to each other. A star marks what is adsorbed. Energies are electronic, with no zero-point energy unless they say so. PET-MAD ran with D3 dispersion. The slab is Ta27Si60, with its lowest 45 atoms held, in a cell of 1.53 nm² by 25 Å, with a dipole correction. Its k-mesh is 2×2 shifted for structures and 3×3 shifted for energies, which are extrapolated from a Gaussian smearing of 0.2 eV. Each energy had a search for lower electronic states. rev-vdW-DF2's also tested for a magnet, and the other methods have spin only where it found one. In a bond or a structure the slab's atoms are marked (s) and the layer's (l), and z is from the slab's highest atom under the layer alone. Atoms count as bonded within 1.22 times the sum of their covalent radii plus 0.1 Å, and hollows of different stacking aren't told apart. Wavenumbers are with the slab held still, so by the reduced mass the stretch of a bond to one of its atoms is too low, by up to about half where that atom is much the lighter. The layer is held still too, so the stretch of a heavy atom's bond to one of its light atoms can be several times too low. The layer's copies are spectators, and whatever the equation names is added to them. Every structure has that same count, which stay whole on the slab but are arranged anew, and its energy is taken against the layer alone, as its own search arranged it, which needn't be the lowest way. What is added can squeeze the spectators into the rest of a small cell, which can cost more than on a wide face at this coverage. Only a metal atom that is added, bare or in a complex, may bond to spectators, and not if one of its ligands is their like. Any other bond to one counts as another species, and so as another step. Whether such a layer would form, or last at a process's temperature, isn't tested here. Each reactant and product is at its lowest found, in a cell of its own with the whole layer. But SiF4* was sought by landing the free molecule, so a lower form may lie behind a barrier. A path may pass through such a form, and the values still count from the given one.", "the_layer_alone_in_rev-vdW-DF2": {"copies_by_their_bonds": {"Cl to 1 Si and 1 Ta": 5, "Cl to 1 Si": 1}}, "search": "The learned potential PET-MAD began 18 scans and 40 guesses with the bonds half made, tried tops in 96 further arrangements of the spectators, and refined the lowest. DFT tried 2 of its lowest paths, and a lower one may exist. Moves between sites, of the spectators too, are taken to be faster than the step.", "known_errors": ["Against 15 barriers of small molecules on Ru, Rh, Ir and NiAl, derived from measurements (three are those of functionals that match molecular beams, one of them RPBE), the mean absolute error was 0.41 eV (46% of the mean size) in rev-vdW-DF2, 0.50 (55%) in r²SCAN+rVV10, 0.35 (39%) in optB88-vdW and 0.16 (18%) in RPBE. On average rev-vdW-DF2 put the 7 from the gas 0.56 eV (77%) too low, the 5 splittings on the surface 0.29 eV (31%) too low and the 3 recombinations 0.28 eV (22%) too high. In rev-vdW-DF2, 29 differences between them of over 0.2 eV (0.87 on average) were 58% off, and 86% had the right sign. So rev-vdW-DF2 missed our pass mark (0.2 eV and 25%, with differences under 50% off and 85% right in sign). RPBE met it. Trends between faces are barely tested. No measured case had a halogen, a precursor or a large ligand, or was on Mo or a silicide.", "That check is of clean faces. Among spectators only two values were checked, water's binding among O on Ru and CO's barrier to burning among O on Rh (with 0.44 of a layer, against the measured 0.5), and the mean absolute error was 0.18 eV (20% of the mean size) in rev-vdW-DF2, 0.33 (37%) in r²SCAN+rVV10, 0.18 (21%) in optB88-vdW and 0.27 (30%) in RPBE. These are too few for a pass.", "A lower arrangement may exist. A fragment that is no step's reactant has seldom had such a start.", "Of 161 random states and tops on covered faces, a search twice as long from another seed found one lower by over 0.1 eV for 29 (18%), by 1.12 eV at most, and only a higher one for 25. It found one for 1 of the 2 that had none.", "In 14 random cases with no spin in the narrower cells, VASP's r²SCAN+rVV10 gave the saddles' heights over their two ends within 0.008 eV of this program's on average (1.0% of their mean size), and 0.04 eV at worst."], "outcome": "The top is a saddle that was converged on DFT's forces, with a negative curvature along its mode. DFT relaxations from its two sides gave the structures before and after it. Those could stop at 0.05 eV/Å, so either may be a shelf and no true minimum.", "top_above_the_reactants_eV": {"covered": {"rev-vdW-DF2": 0.55, "r²SCAN+rVV10": 0.53, "optB88-vdW": 0.55, "RPBE": 0.91, "range": "0.38 eV, 60% of their mean size (0.02 eV without RPBE)"}, "clean": {"rev-vdW-DF2": 0.65, "r²SCAN+rVV10": 0.67, "optB88-vdW": 0.63, "RPBE": 0.98}}, "top_above_the_free_molecule_eV": {"covered": {"rev-vdW-DF2": 0.28, "r²SCAN+rVV10": 0.21, "optB88-vdW": 0.19, "RPBE": 1.0, "range": "0.81 eV, 193% of their mean size (0.09 eV without RPBE)", "signs": "agree"}, "clean": {"rev-vdW-DF2": 0.42, "r²SCAN+rVV10": 0.4, "optB88-vdW": 0.33, "RPBE": 1.06}}, "top_above_the_products_eV": {"covered": {"rev-vdW-DF2": 0.95, "r²SCAN+rVV10": 1.01, "optB88-vdW": 0.89, "RPBE": 0.88, "range": "0.13 eV, 14% of their mean size (0.12 eV without RPBE)"}, "clean": {"rev-vdW-DF2": 0.92, "r²SCAN+rVV10": 0.85, "optB88-vdW": 0.88, "RPBE": 1.06}}, "reaction_energy_eV": {"covered": {"rev-vdW-DF2": -0.4, "r²SCAN+rVV10": -0.48, "optB88-vdW": -0.34, "RPBE": 0.03, "range": "0.51 eV, 163% of their mean size (0.14 eV without RPBE)", "signs": "too near zero to tell"}, "clean": {"rev-vdW-DF2": -0.28, "r²SCAN+rVV10": -0.18, "optB88-vdW": -0.25, "RPBE": -0.08}}, "rise_of_the_top_from_the_clean_face_eV": {"rev-vdW-DF2": -0.14, "r²SCAN+rVV10": -0.19, "optB88-vdW": -0.14, "RPBE": -0.06, "range": "0.13 eV, 98% of their mean size (0.05 eV without RPBE)", "signs": "agree"}, "rates": {"about": "By transition-state theory, at kT/h over the highest in free energy of the top and the two sides, with no tunnelling, diffusion or count of equivalent paths. Where two fragments meet, a constant is per site, and is to be multiplied by both coverages. The adsorbate's atoms vibrate harmonically on a rigid slab, with imaginary modes and those under 50 cm⁻¹ raised to that, which understates the entropy of what is loosely bound. They leave out the layer's own vibrations and the entropy of its arrangements.", "°C": [200, 300, 400], "forward": {"rev-vdW-DF2_zero_point_change_to_the_top_eV": -0.04, "rev-vdW-DF2_prefactor_over_the_top_at_300_°C_per_s": "3.4e+11", "log10_rate_constant_per_s": {"rev-vdW-DF2": [6.1, 7.0, 7.7], "r²SCAN+rVV10": [6.2, 7.2, 7.8], "optB88-vdW": [6.0, 7.0, 7.7], "RPBE": [2.2, 3.8, 5.0], "range": [4.0, 3.4, 2.8], "range_without_RPBE": [0.2, 0.2, 0.1]}}, "backward": {"rev-vdW-DF2_zero_point_change_to_the_top_eV": 0.0, "rev-vdW-DF2_prefactor_over_the_top_at_300_°C_per_s": "1.6e+12", "log10_rate_constant_per_s": {"rev-vdW-DF2": [2.1, 3.8, 5.1], "r²SCAN+rVV10": [1.5, 3.4, 4.7], "optB88-vdW": [2.7, 4.4, 5.5], "RPBE": [2.8, 4.4, 5.6], "range": [1.3, 1.0, 0.9], "range_without_RPBE": [1.2, 1.0, 0.8]}}, "from_the_gas": {"about": "Of an ideal gas that is trapped at every collision, and then either leaves or takes this step, on 15 sites a nm². It assumes a free way to where the path begins, which may be a ready hole in the layer, so the real chance may be orders of magnitude lower.", "collisions_per_site_and_s_at_10_Pa": [7900.0, 7200.0, 6600.0], "log10_chance_per_collision_if_the_way_in_is_free": {"rev-vdW-DF2": [-6.4, -5.7, -5.2], "r²SCAN+rVV10": [-5.7, -5.2, -4.7], "optB88-vdW": [-5.4, -4.9, -4.5], "RPBE": [-14.1, -12.1, -10.6], "range": [8.7, 7.2, 6.1], "range_without_RPBE": [1.0, 0.8, 0.7]}}}, "in_rev-vdW-DF2": {"apart": {"SiF4*": "it lies clear of the slab", "F*": "F to 1 Si", "SiF3*": "Si to 1 Si"}, "along_the_path": {"before": {"eV_against_the_top_on_the_structures_mesh": -0.55, "parting_Si2–F3_Å": 1.58, "bonded": "it lies clear of the slab"}, "top": {"eV_against_the_top_on_the_structures_mesh": 0.0, "parting_Si2–F3_Å": 1.7, "bonded": "Si to 1 Si; F to 1 Ta"}, "after": {"eV_against_the_top_on_the_structures_mesh": -0.44, "parting_Si2–F3_Å": 2.71, "bonded": "Si to 1 Si; F to 1 Ta"}}, "at_the_top": {"bonds_to_the_slab_Å": {"Si2–Si(s)": [2.66], "F3–Ta(s)": [2.46]}, "own_bonds_Å": {"F1–Si2": 1.62, "Si2–F3": 1.7, "Si2–F4": 1.61, "Si2–F5": 1.61}, "bader_charge_e": -0.4, "bader_charges_e": {"F1": -0.86, "Si2": 3.05, "F3": -0.88, "F4": -0.84, "F5": -0.86}, "work_function_eV": {"the_layer_alone": 4.86, "with_it": 5.34}, "wavenumbers_cm-1": "70i 48 56 67 96 132 205 238 323 364 414 556 778 829 880", "to_the_nearest_spectators_Å": ["F1–Cl(l) 3.36", "F3–Cl(l) 3.56", "Si2–Cl(l) 3.78"], "structure_Å": "F1 0.00 0.00 2.43; Si2 -1.38 -0.72 1.99; F3 -1.71 -2.15 1.14; F4 -1.65 -1.46 3.39; F5 -2.64 0.28 1.94; Si(s) -0.59 0.09 -0.42; Ta(s) -1.41 -2.44 -1.28; Cl(l) 1.80 2.46 1.01; Cl(l) -1.28 -5.67 1.40; Cl(l) 2.03 -2.23 1.41"}}, "run_times": ["a search for a fragment's layers with the learned potential PET-MAD (108 atoms): 3,490 s on 16 vCPUs (AMD EPYC).", "anneals by molecular dynamics, and relaxations with a learned potential, and not DFT (93 atoms): 121 s on one shared H100.", "relaxations with a learned potential, and not DFT (93 atoms): 1 s on one shared H100.", "rev-vdW-DF2 relaxation of a slab in our DFT code, 4 runs (93 atoms): 119 to 136 s each on 16 vCPUs (AMD EPYC).", "rev-vdW-DF2 single point on a slab in our DFT code, with a search for lower electronic states, 3 runs (93 to 98 atoms): 33 to 438 s each on 16 vCPUs (AMD EPYC).", "a search for a fragment's poses with the learned potential PET-MAD (92 atoms): 232 s on 16 vCPUs (AMD EPYC).", "a search for a step's saddles with the learned potential PET-MAD, 2 runs (92 to 98 atoms): 1,001 to 1,820 s each on 16 vCPUs (AMD EPYC).", "a search for a fragment's poses among spectators with the learned potential PET-MAD (98 atoms): 267 s on 16 vCPUs (AMD EPYC).", "rev-vdW-DF2 search for a saddle and its ends in our DFT code, with the learned potential PET-MAD choosing the steps (98 atoms): 1,066 s on 16 vCPUs (Intel Xeon).", "r²SCAN+rVV10 single point on a slab in our DFT code, with a search for lower electronic states, 2 runs (93 to 98 atoms): 234 to 320 s each on 16 vCPUs (AMD EPYC, Intel Xeon).", "optB88-vdW single point on a slab in our DFT code, with a search for lower electronic states, 2 runs (93 to 98 atoms): 88 to 116 s each on 16 vCPUs (AMD EPYC, Intel Xeon).", "RPBE single point on a slab in our DFT code, with a search for lower electronic states, 2 runs (93 to 98 atoms): 81 to 104 s each on 16 vCPUs (AMD EPYC, Intel Xeon).", "rev-vdW-DF2 force constants of an adsorbate by finite differences in our DFT code (98 atoms): 598 s on 16 vCPUs (AMD EPYC)."]}